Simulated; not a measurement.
{"title": "A matched pair for the selective deposition of HfO₂: Hf(NMe₂)₄, with triazole as the inhibitor, on W(110) and on HfO₂", "precursor": "Hf(NMe₂)₄ [tetrakis(dimethylamido)hafnium]", "inhibitor": "triazole [1,2,4-triazole]", "co-reactant": "H₂O [water]", "series": ["Selective deposition: Hf(NMe₂)₄ [tetrakis(dimethylamido)hafnium], after each inhibitor, on two surfaces. The first is bare W(110), and the second is amorphous HfO₂ with 6.7 OH per nm²"], "method": "Plane-wave PAW DFT, on periodic slabs. Learned potentials quenched any glass and proposed the poses and paths, and r²SCAN+rVV10 refined the lowest, so it gives the structures, bond lengths and charges. The other functionals' energies are single points on those structures, with hybrids only where the slab has a gap. A lower pose or path may exist, and only a few sorts of first reaction were searched. On a layer those were up to three sorts at what is left of the surface, and one attack on the inhibitor.", "known_errors": "Such calculations failed our test of whether they predict a measured selectivity. A kinetic rule, which we fixed beforehand, turned their energies into a call of growth on one surface, on the other, or with no selectivity. It was right for 22 of 50 published cases (44%), where always saying “no selectivity” is right for 25. Of the 25 selective cases it got 6 and had 3 backwards, and it called 9 of the other 25 selective. Where all the functionals agreed it was right for 19 of 38. On 24 further cases it got 11, as does that same guess. This tests the slabs, the energies and that rule together, and says nothing of any one energy's accuracy. The simpler comparisons of rates that are given here weren't tested themselves, and neither they nor the methods' agreement should be read as a forecast of whether or where a film grows. Each surface is one small, ideal patch, which is taken to stay as it is. A rate is that of the most reactive site that was found, however scarce, so a face with few such sites can seem as reactive as one with many. Steps, grain boundaries, dirt, later reactions, the precursor's decomposition in the gas and the growth of nuclei are left out, so a ratio of first steps' rates isn't a film's selectivity. This method's transition states missed our check against measurements: r²SCAN+rVV10 put 18 of 19, mostly of small molecules on silicon and metals, lower against the gas than experiments do, and was off by 0.38 eV on average (76% of their mean size, or 3.7 decades in a rate at 250 °C), and rev-vdW-DF2 by 0.30 eV (59%). A second check judged r²SCAN+rVV10's mean errors by pass marks that we fixed beforehand. Its measurements are mostly of small molecules, and its desorptions mostly of weakly bound ones, near 200 K. The 55 free-energy barriers to desorption from metals were 22% off, mostly too high, which passes, but is no better than guessing one value for all (rev-vdW-DF2 was 30% off, mostly too low, and misses). Without Au and Ag r²SCAN+rVV10's error is 32%, which would miss. The 31 on bare oxides and graphite were 18% off, which passes (rev-vdW-DF2 was 29% off, and misses). The 20 prefactors of desorption were 1.5 decades off, mostly too high, which only just passes, but is no better than guessing one value for all. The 16 free-energy barriers to a first reaction on metals were 26% off, mostly too low, which misses (rev-vdW-DF2 was 26% off, mostly too low, and misses). The 14 free-energy barriers to a layer's decomposition on metals were 51% off, mostly too high, which misses, and is no better than guessing one value for all (rev-vdW-DF2 was 50% off, and misses). The worst was four times too high, in a perfect layer that left its fragments no free site, and 3 more layers gave no value. The 10 chances that a precursor reacts at a collision were 4.2 decades off, too high in 8, which misses, and is no better than guessing one value for all (rev-vdW-DF2 was 4.0 decades off, too high in 8, and misses). About half of those references are our estimates from the dose that saturates a face, whereas the calculation is for its best site. The 12 chances that H₂ or CH₄ reacts at a collision with a metal were 1.6 decades off, too high in 12, which passes (rev-vdW-DF2 was 1.0 decades off, too high in 10, and passes). The 43 full layers' densities were 27% off, which misses. On metals the outcome was right for 42 of 43 molecules that react on heating, and 18 of 27 that leave whole, which misses. Another 5 of its slowest cases hadn't ended. No rate was checked for a precursor of Mo, Ru or Hf, on a native oxide, or for any precursor on a layer.", "definitions": "Energies are electronic ones, in eV, with no zero-point term. A binding energy, a top and a reaction energy count from the surface and the molecule apart, and are negative where they lie lower. A reaction's top is its highest saddle, or what stands in for one, and its products may lie higher still. Its barrier is that top above the whole molecule's bound state, as it's given. No barrier was searched between that state and the gas or a path's start, so the desorption barrier is taken as the binding's size. A reaction's values are those of the site where its path was followed, and its product may lie lower at another. A table of the fastest reaction's rates takes each method's own fastest at each temperature. But on a layer each reaction's way in from the gas was followed too, and gives the top where it's the harder step. A layer's loss counts from the intact layer, with any co-reactant apart. It's that of one of the better-held molecules, so a weaker one may go sooner, and the last ones later. A method that has no value for it is given r²SCAN+rVV10's in the fates. Those and the uptakes are a freshly dosed layer's, before any co-reactant. A star marks what is bound to the surface, and ·H a molecule or ligand that has taken up a hydrogen.", "rates": {"about": "Rates are by transition-state theory, from each named method's energies on r²SCAN+rVV10's structures, with a value for each temperature. The spread is the range of the methods' logarithms. rev-vdW-DF2 and optB88-vdW are close kin, so their agreement shows little. Gases are ideal, with their translation, rigid rotation, symmetry number and spin. Calculated vibrations are r²SCAN+rVV10's harmonic ones, of the whole molecule and of the surface's light atoms that it engages. A small imaginary one counts as real, and any under 50 cm⁻¹ is raised to that. Estimated vibrations come from a rule of ours, which turns a gas's rigid motions into soft vibrations and is fitted to calculated ones, so their prefactors are only typical ones. On 919 calculated states, most of them outside that fit, it misses the free energy's thermal part by 12% on average (about 13-fold in a rate at 280 °C), and by far more with bulky ligands, so it's shifted to match a like calculated state where there is one. For a bulky precursor that is bonded or reacting on an insulator's layer, that shift instead comes from fits of ours to how tightly its structure is held, made on about 4,000 calculated states. With each face left out in turn, they miss those states' thermal part by 5% on average (about threefold in a rate at 250 °C). They're less sure in the most crowded states, and at a top that is no saddle. On a conductor's layer the same fits are used, and are less sure, since they were made on insulators. They're corrected there by half of their mean miss on the clean face, for that precursor or else for others. Every site is taken to cover 0.2 nm², to match the calculated one, to ignore its neighbours and to trap each molecule that strikes it while it's empty. Desorption follows from that by detailed balance. “At once” marks a constant over kT/h, about 10¹³ s⁻¹, where this theory fails and no spread is given. A reaction's rate is how fast an unreacted site is converted for good, if that were its only reaction. A product can fall back until its by-product leaves, or until a further step uses it up, which is assumed to take a second. Only the time that a site spends unreacted is counted, so a rate can exceed that step's. A reaction with no barrier, whose product lies below the bound molecule, is taken straight from the gas, with no wait as that molecule, so its rate is an upper limit. A layer's group that leaves as a molecule counts as lost only once it's in the gas. An H atom that splits off an arriving molecule on a metal is assumed not to return. The rate includes the wait for a molecule, so it can't exceed the collisions, and methods that all reach that limit may still differ on the barrier. Tunnelling, other conformers and a weakly bound molecule's free gliding are left out, so the spread isn't the whole error. These are single steps on an ideal face, and not rates of growth.", "celsius": [150, 250, 350], "pressures_Pa": {"precursor": 10, "inhibitor": 100, "co-reactant": 100}}, "surfaces": {"W(110)": {"is": "bare W(110)", "work_function_eV": {"r²SCAN+rVV10": 4.99}}, "HfO₂": {"is": "amorphous HfO₂ with 6.7 OH per nm²", "note": "This is one patch of 1.2 nm² of one glass, whose sites differ from each other and from other patches'.", "slab's_band_edges_from_the_vacuum_eV": {"r²SCAN+rVV10": {"highest_filled": -5.69, "lowest_empty": -1.4}, "HSE06-D3(BJ)": {"highest_filled": -6.39, "lowest_empty": -1.07}}}}, "precursor_on_the_clean_surfaces": {"W(110)": {"cell": "1.13 nm², 64 atoms before the gas, 3×3 k-points and 510 eV", "whole_molecule": {"held_by": "3 bonds between its Hf and the face's W and 3 bonds between its N and the face's W", "shortest_distances_Å": {"its Hf to the face's W": 2.97, "its N to the face's W": 2.3}, "its_most_stretched_bond": "Hf–N, by 7%", "bader_charge_of_the_bound_molecule_e": -0.37, "binding_energy_eV": {"r²SCAN+rVV10": -4.02, "rev-vdW-DF2": -3.41, "optB88-vdW": -3.36, "spread": "0.66 eV (16%)"}, "vibrations": "calculated"}, "fastest_reaction_by_r²SCAN+rVV10_at_250_C": {"equation": "Hf(NMe₂)₄ → C₈H₂₃HfN₄* + H*, by C–H scission", "sort": "scission of one of its C–H bonds", "lengths_at_its_top_Å": {"C–H, parting": 1.48}, "bader_charge_of_the_gas's_atoms_at_its_end_e": -1.24, "barrier_eV": {"r²SCAN+rVV10": 0.4, "rev-vdW-DF2": 0.37, "optB88-vdW": 0.44, "spread": "0.07 eV (18%)"}, "reaction_energy_eV": {"r²SCAN+rVV10": -4.89, "rev-vdW-DF2": -4.13, "optB88-vdW": -3.96, "spread": "0.93 eV (19%)"}, "vibrations": "calculated"}, "other_reactions": [{"equation": "Hf(NMe₂)₄ → Hf(NMe₂)₃* + NMe₂*", "doubts": ["Some of these results are doubtful; see the notes after them."], "r²SCAN+rVV10": {"reaction_energy_eV": -4.24}, "notes_on_the_results": {"doubts": ["At 250 °C its product mostly falls back.", "One of its bonds parts where no saddle was located, so its saddle is that of another stage."]}}]}, "HfO₂": {"cell": "1.19 nm², 105 atoms before the gas, 1×1 k-points and 540 eV", "doubts": ["Some of these results are doubtful; see the notes after them."], "whole_molecule": {"held_by": "1 bond between its Hf and the face's O, 1 bond between its N and the face's Hf and 1 hydrogen bond between its N and the face's H", "shortest_distances_Å": {"its Hf to the face's O": 2.13, "its N to the face's Hf": 2.33, "its N to the face's H": 1.88}, "its_most_stretched_bond": "Hf–N, by 11%", "bader_charge_of_the_bound_molecule_e": 0.07, "binding_energy_eV": {"r²SCAN+rVV10": -2.19, "rev-vdW-DF2": -1.83, "optB88-vdW": -2.14, "HSE06-D3(BJ)": -2.18, "ωB97M-V": -2.24, "spread": "0.41 eV (19%)"}, "vibrations": "calculated"}, "fastest_reaction_by_r²SCAN+rVV10_at_250_C": {"equation": "O–H* + Hf(NMe₂)₄ → O–Hf(NMe₂)₃* + HNMe₂", "doubts": ["Some of these results are doubtful; see the notes after them."], "sort": "exchange of its NMe₂ with the face's O–H", "lengths_at_its_top_Å": {"O–H, parting": 1.1, "Hf–O, forming": 2.56}, "barrier_eV": {"r²SCAN+rVV10": 0.13, "rev-vdW-DF2": 0.16, "optB88-vdW": 0.12, "HSE06-D3(BJ)": 0.13, "ωB97M-V": 0.11, "spread": "0.05 eV (38%)"}, "desorption_barrier_of_the_by_product_eV": {"r²SCAN+rVV10": 1.08, "rev-vdW-DF2": 0.94, "optB88-vdW": 1.08, "HSE06-D3(BJ)": 0.92, "ωB97M-V": 1.17, "spread": "0.25 eV (23%)"}, "vibrations": "calculated and estimated", "notes_on_the_results": {"doubts": ["Another proposed path, which might be lower, came to nothing in DFT."]}}, "other_reactions": [{"equation": "Hf(NMe₂)₄ → HfC₈H₂₄N₄(H)*, with what it took from the face in brackets", "no_result": "DFT followed it, but its top, its product or its rate was unsound, so its values are left out. As calculated it wasn't clearly faster than those that are given, though it might be."}, {"equation": "Hf(NMe₂)₄ → Hf(NMe₂)₃* + NMe₂*", "no_result": "DFT followed it, but its top, its product or its rate was unsound, so its values are left out. As calculated it wasn't clearly faster than those that are given, though it might be."}], "notes_on_the_results": {"doubts": ["The face has rearranged under the bound molecule, in that 1 of its Hf–O bonds parted. The binding includes that, and no barrier to it was searched for."]}}}, "inhibitor_on_the_clean_surfaces": {"W(110)": {"cell": "1.13 nm², 64 atoms before the gas, 3×3 k-points and 510 eV", "whole_molecule": {"held_by": "3 bonds between its N and the face's W and 5 bonds between its C and the face's W", "shortest_distances_Å": {"its N to the face's W": 2.11, "its C to the face's W": 2.38}, "its_most_stretched_bond": "C–N, by 11%", "bader_charge_of_the_bound_molecule_e": -1.19, "binding_energy_eV": {"r²SCAN+rVV10": -2.57, "rev-vdW-DF2": -2.18, "optB88-vdW": -2.04, "spread": "0.53 eV (21%)"}, "vibrations": "calculated", "desorption": {"log10_prefactor_per_second_at_250_C": 18.7}}, "fastest_reaction_by_r²SCAN+rVV10_at_250_C": {"equation": "triazole → C₂H₂N₃* + H*, by C–H scission", "doubts": ["Some of these results are doubtful; see the notes after them."], "sort": "scission of one of its C–H bonds", "bader_charge_of_the_gas's_atoms_at_its_end_e": -1.47, "reaction_energy_eV": {"r²SCAN+rVV10": -2.93, "rev-vdW-DF2": -2.45, "optB88-vdW": -2.32, "spread": "0.61 eV (21%)"}, "vibrations": "calculated", "notes_on_the_results": {"doubts": ["No barrier was found on the path to its product, so its rate is an upper limit.", "Its path starts from a shallow minimum 0.97 eV above the bound molecule in r²SCAN+rVV10, so a molecule that has settled needs at least that much."]}}, "other_reactions": [{"equation": "triazole → C₂H₃N₃*, with its ring open", "doubts": ["Some of these results are doubtful; see the notes after them."], "r²SCAN+rVV10": {"top_eV": -2.23, "reaction_energy_eV": -5.13}, "notes_on_the_results": {"doubts": ["Its reaction energy is that of a lower form of the product, to which no way was calculated."]}}, {"equation": "triazole → C₂H₂N₃* + H*, by N–H scission", "doubts": ["Some of these results are doubtful; see the notes after them."], "r²SCAN+rVV10": {"reaction_energy_eV": -2.97}, "notes_on_the_results": {"doubts": ["Its reaction energy is that of a lower form of the product, to which no way was calculated."]}}]}, "HfO₂": {"cell": "1.19 nm², 105 atoms before the gas, 1×1 k-points and 540 eV", "whole_molecule": {"held_by": "1 bond between its N and the face's Hf and 1 hydrogen bond between its H and the face's O", "shortest_distances_Å": {"its N to the face's Hf": 2.46, "its H to the face's O": 2.23}, "bader_charge_of_the_bound_molecule_e": 0.03, "binding_energy_eV": {"rev-vdW-DF2": -1.31, "optB88-vdW": -1.49, "HSE06-D3(BJ)": -1.51}, "vibrations": "calculated", "desorption": {"log10_prefactor_per_second_at_250_C": 17.3}}, "fastest_reaction_by_r²SCAN+rVV10_at_250_C": {"equation": "OH* + triazole → C₂H₂N₃* + H₂O", "sort": "condensation of its N–H with the face's O–H group", "lengths_at_its_top_Å": {"N–H, parting": 1.32, "H–O, forming": 1.18, "Hf–N, forming": 2.34}, "barrier_eV": {"r²SCAN+rVV10": 0.68, "rev-vdW-DF2": 0.65, "optB88-vdW": 0.73, "HSE06-D3(BJ)": 0.71, "ωB97M-V": 0.85, "spread": "0.20 eV (29%)"}, "top_eV": {"r²SCAN+rVV10": -0.83, "rev-vdW-DF2": -0.66, "optB88-vdW": -0.76, "HSE06-D3(BJ)": -0.8, "ωB97M-V": -0.75, "spread": "0.17 eV (20%)"}, "desorption_barrier_of_the_by_product_eV": {"r²SCAN+rVV10": 0.79, "rev-vdW-DF2": 0.64, "optB88-vdW": 0.7, "HSE06-D3(BJ)": 0.67, "ωB97M-V": 0.78, "spread": "0.15 eV (19%)"}, "vibrations": "calculated", "log10_prefactor_per_second_at_250_C": 12.8, "notes_on_the_results": {"doubts": ["A path with a saddle 0.14 eV lower was passed over, for its poorer product or its other stages."]}}, "other_reactions": [{"equation": "triazole → C₂H₂N₃* + H*, by N–H scission", "r²SCAN+rVV10": {"top_eV": -1.09, "reaction_energy_eV": -1.15}, "notes_on_the_results": {"doubts": ["At 250 °C its product mostly falls back."]}}]}}, "inhibitor_layers": {"W(110)": {"form": "a layer of C₂H₃N₃ from triazole, held by N–W and C–W bonds (triazole → C₂H₃N₃*)", "doubts": ["Some of these results are doubtful; see the notes after them."], "molecules_in_the_cell": 4, "height_Å": 2.8, "bonds_to_the_face": {"C–W": {"for_each_molecule": 2.8, "mean_Å": 2.37}, "N–W": {"for_each_molecule": 6.0, "mean_Å": 2.14}}, "share_of_the_face_hidden_from_above": 0.72, "widest_opening_from_above_Å": 3.0, "widest_opening_with_one_missing_Å": 5.7, "energy_of_adding_the_first_eV": {"r²SCAN+rVV10": -5.58, "rev-vdW-DF2": -5.03, "optB88-vdW": -4.9, "spread": "0.68 eV (12%)"}, "notes_on_the_results": {"doubts": ["Its first molecule's energy is -5.58 eV in r²SCAN+rVV10, where the separate calculation of its reactions on the clean face gave -5.13, at another site or in another pose or cell."]}}}, "precursor_on_a_full_layer": {"W(110)": {"cell": "1.48 nm², with 116 atoms in the slab and its layer, 2×2 k-points and a cutoff of 510 eV", "not_searched": ["No further reaction was searched, since in the learned potential the precursor reacts freely with the face itself."], "whole_molecule": {"held_by": "bonding of its Hf to an inhibitor's N", "shortest_distances_Å": {"its Hf to an inhibitor's N": 2.23}, "height_of_its_Hf_above_the_undisturbed_layer's_highest_heavy_atom_Å": 2.6, "bader_charge_of_the_bound_molecule_e": 0.06, "binding_energy_eV": {"r²SCAN+rVV10": -1.3, "rev-vdW-DF2": -1.15, "optB88-vdW": -1.51, "spread": "0.36 eV (28%)"}, "vibrations": "estimated", "desorption": {"log10_prefactor_per_second_at_250_C": 21.1}}, "fastest_reaction_by_r²SCAN+rVV10_at_250_C": {"equation": "Hf(NMe₂)₄ → C₈H₂₃HfN₄* + H*, by C–H scission", "doubts": ["Some of these results are doubtful; see the notes after them."], "sort": "scission of one of its C–H bonds", "lengths_at_its_top_Å": {"C–H, parting": 1.66}, "barrier_eV": {"r²SCAN+rVV10": 0.28, "rev-vdW-DF2": 0.29, "optB88-vdW": 0.31, "spread": "0.03 eV (11%)"}, "reaction_energy_eV": {"r²SCAN+rVV10": -1.61, "rev-vdW-DF2": -1.38, "optB88-vdW": -1.73, "spread": "0.35 eV (22%)"}, "vibrations": "estimated", "log10_prefactor_per_second_at_250_C": 13.1, "notes_on_the_results": {"doubts": ["By r²SCAN+rVV10 at 250 °C its H could return within a second, so its rate holds only if that H is carried off."]}}}, "HfO₂": {"note": "These take the layer as given, though r²SCAN+rVV10 doesn't show it to stay at 250 or 350 °C.", "cell": "1.19 nm², with 130 atoms in the slab and its layer, 1×1 k-points and a cutoff of 540 eV", "not_searched": ["The clean face's reaction Hf(NMe₂)₄ → Hf(NMe₂)₃* + NMe₂* wasn't searched here."], "whole_molecule": {"held_by": "bonding of its Hf to an inhibitor's N", "shortest_distances_Å": {"its Hf to an inhibitor's N": 2.44}, "bader_charge_of_the_bound_molecule_e": 0.02, "binding_energy_eV": {"r²SCAN+rVV10": -1.33, "rev-vdW-DF2": -1.13, "optB88-vdW": -1.49, "HSE06-D3(BJ)": -1.31, "ωB97M-V": -1.46, "spread": "0.36 eV (27%)"}, "vibrations": "estimated", "desorption": {"log10_prefactor_per_second_at_250_C": 20.8}}, "fastest_reaction_by_r²SCAN+rVV10_at_250_C": {"equation": "Hf(NMe₂)₄ → HfC₈H₂₄N₄(H)*, with what it took from the face in brackets", "doubts": ["Some of these results are doubtful; see the notes after them."], "sort": "a reaction in which the face's O–H bond parts", "lengths_at_its_top_Å": {"O–H, parting": 1.17, "N–H, forming": 1.48}, "barrier_eV": {"r²SCAN+rVV10": 0.5, "rev-vdW-DF2": 0.53, "optB88-vdW": 0.51, "HSE06-D3(BJ)": 0.64, "ωB97M-V": 0.57, "spread": "0.14 eV (28%)"}, "reaction_energy_eV": {"r²SCAN+rVV10": -2.08, "rev-vdW-DF2": -1.87, "optB88-vdW": -2.3, "HSE06-D3(BJ)": -1.99, "ωB97M-V": -2.28, "spread": "0.43 eV (21%)"}, "vibrations": "calculated and estimated", "log10_prefactor_per_second_at_250_C": 11.9, "notes_on_the_results": {"doubts": ["By r²SCAN+rVV10 at 250 °C its product mostly falls back, so its rate rests on the assumed further step, and would be higher if that is quicker."]}}, "other_reactions": [{"equation": "O–H* + Hf(NMe₂)₄ → O–Hf(NMe₂)₃* + HNMe₂", "doubts": ["Some of these results are doubtful; see the notes after them."], "notes_on_the_results": {"doubts": ["The search drew one of the face's own O atoms 2.1 Å up in the products, and the energies include that. No barrier to that was calculated.", "Other bonds changed too, or an inhibitor was pushed up, and the energies include that."]}}, {"equation": "[C₂H₂N₃]* + Hf(NMe₂)₄ → NMe₂* + [C₂H₂N₃]Hf(NMe₂)₃*, where the inhibitor's group is in square brackets", "doubts": ["Some of these results are doubtful; see the notes after them."], "r²SCAN+rVV10": {"reaction_energy_eV": -1.11}, "notes_on_the_results": {"doubts": ["At 250 °C its product mostly falls back.", "Its saddle wasn't followed down to the reactants and the products.", "Other bonds changed too, or an inhibitor was pushed up, and the energies include that."]}}]}}, "precursor_on_a_layer_with_one_molecule_missing": {"W(110)": {"cell": "1.48 nm², with 108 atoms in the slab and its layer, 2×2 k-points and a cutoff of 510 eV", "not_searched": ["No further reaction was searched, since in the learned potential the precursor reacts freely with the face itself."], "whole_molecule": {"held_by": "bonding of its N to the face's W and bonding of its Hf to an inhibitor's N", "shortest_distances_Å": {"its Hf to an inhibitor's N": 2.45, "its N to the face's W": 2.26}, "height_of_its_Hf_above_the_undisturbed_layer's_highest_heavy_atom_Å": 1.4, "bader_charge_of_the_bound_molecule_e": -0.03, "binding_energy_eV": {"r²SCAN+rVV10": -2.05, "rev-vdW-DF2": -1.65, "optB88-vdW": -1.81, "spread": "0.40 eV (20%)"}, "vibrations": "estimated", "desorption": {"log10_prefactor_per_second_at_250_C": 23.5}}, "fastest_reaction_by_r²SCAN+rVV10_at_250_C": {"equation": "Hf(NMe₂)₄ → C₈H₂₃HfN₄* + H*, by C–H scission", "sort": "scission of one of its C–H bonds", "lengths_at_its_top_Å": {"C–H, parting": 1.55}, "barrier_eV": {"r²SCAN+rVV10": 0.79, "rev-vdW-DF2": 0.83, "optB88-vdW": 0.94, "spread": "0.15 eV (19%)"}, "top_eV": {"r²SCAN+rVV10": -1.27, "rev-vdW-DF2": -0.81, "optB88-vdW": -0.87, "spread": "0.46 eV (36%)"}, "reaction_energy_eV": {"r²SCAN+rVV10": -2.76, "rev-vdW-DF2": -2.16, "optB88-vdW": -2.15, "spread": "0.61 eV (22%)"}, "vibrations": "estimated"}}, "HfO₂": {"note": "These take the layer as given, though r²SCAN+rVV10 doesn't show it to stay at 250 or 350 °C.", "cell": "1.19 nm², with 125 atoms in the slab and its layer, 1×1 k-points and a cutoff of 540 eV", "not_searched": ["The clean face's reaction Hf(NMe₂)₄ → Hf(NMe₂)₃* + NMe₂* wasn't searched here."], "whole_molecule": {"held_by": "bonding of its Hf to an inhibitor's N", "shortest_distances_Å": {"its Hf to an inhibitor's N": 2.44}, "height_of_its_Hf_above_the_undisturbed_layer's_highest_heavy_atom_Å": 1.7, "bader_charge_of_the_bound_molecule_e": 0.0, "binding_energy_eV": {"r²SCAN+rVV10": -1.23, "rev-vdW-DF2": -1.02, "optB88-vdW": -1.36, "HSE06-D3(BJ)": -1.22, "ωB97M-V": -1.34, "spread": "0.34 eV (28%)"}, "vibrations": "estimated", "desorption": {"log10_prefactor_per_second_at_250_C": 20.8}}, "fastest_reaction_by_r²SCAN+rVV10_at_250_C": {"equation": "Hf(NMe₂)₄ → HfC₈H₂₄N₄(H)*, with what it took from the face in brackets", "doubts": ["Some of these results are doubtful; see the notes after them."], "sort": "a reaction in which the face's O–H bond parts", "reaction_energy_eV": {"r²SCAN+rVV10": -2.01, "rev-vdW-DF2": -1.86, "optB88-vdW": -2.25, "HSE06-D3(BJ)": -2.1, "ωB97M-V": -2.06, "spread": "0.39 eV (19%)"}, "vibrations": "estimated", "notes_on_the_results": {"doubts": ["No barrier was found on the path to its product. By r²SCAN+rVV10 at 250 °C its product mostly falls back, so its rate rests on the assumed further step, and would be higher if that is quicker.", "That nothing hinders its way from the gas is the learned potential's finding alone.", "Other bonds changed too, or an inhibitor was pushed up, and the energies include that."]}}, "other_reactions": [{"equation": "O–H* + Hf(NMe₂)₄ → O–Hf(NMe₂)₃* + HNMe₂", "doubts": ["Some of these results are doubtful; see the notes after them."], "r²SCAN+rVV10": {"top_eV": -0.54}, "notes_on_the_results": {"doubts": ["Other bonds changed too, or an inhibitor was pushed up, and the energies include that."]}}]}}, "comparison": {"about": "These are calculated steps on ideal slabs, and no forecast of whether or where a film grows, even where the methods agree. A rule that we built on such steps called 22 of 50 published cases of selective deposition rightly (44%), where always saying “no selectivity” gets 25. What follows comes from the same states as the rates above. The precursor's uptake is how often an empty site gains it for at least a second. Where the bound molecule stays that long, every collision is assumed to count, less any that a calculated saddle before that state turns back. Otherwise it's the collisions times the chance of its likeliest reaction that leaves its central atom there. It has a range where a product can fall back or carry that atom off, or where the whole molecule, if it ignored its neighbours, would fill most sites but leaves within a second, as the further step that uses that state up takes a second or no time. Where r²SCAN+rVV10 has a by-product leave within that second, its calculated exit is the further step, and gives no range. By our own criterion the inhibitor stays where a lone molecule takes the layer's form within 100 s at 100 Pa, and then can't return to the gas within a second. A form that loses an H to a metal, or an acidic one to a bare metallic nitride's N or a metal's adsorbed O (whose hop to the metal is assumed), stays instead unless it's over 0.2 eV uphill in free energy, with that H adsorbed or gone as H₂ at 0.1 Pa, and always where we lack the H's energy. The layer is then taken to be complete, unless heat removes one of its molecules, or takes one over the top of a scission on a metal (other than a β hydrogen's), within a second, which may only thin it, and the precursor then has no rate. Nor has it where a form that wouldn't last crosses such a top, or loses one of two fragments other than H, sooner than it returns to the gas. Otherwise, where no form stays the surface is taken to be clean, though a few molecules may still break there, and where only another form does, whose layer wasn't calculated, the precursor has no rate. A layer is full by our own cut-off on what a further molecule gains, and a missing molecule's site is as it was before the inhibitor came. Further bonds, cross-links and reactions of a molecule's leftover ligands are left out, and only a few sorts of loss were searched. A form that has given off a by-product is assumed not to return, though on a hydroxylated oxide it might, by taking a neighbouring OH's proton.", "the_inhibitor's_fate": {"W(110)": {"note": "These leave out its decomposition, which has no calculated rate.", "r²SCAN+rVV10": ["stays unless it decomposes", "stays unless it decomposes", "stays unless it decomposes"], "rev-vdW-DF2": ["stays unless it decomposes", "stays unless it decomposes", "stays unless it decomposes"], "optB88-vdW": ["stays unless it decomposes", "stays unless it decomposes", "stays unless it decomposes"]}, "HfO₂": {"r²SCAN+rVV10": ["stays", "thins or decomposes", "thins or decomposes"], "rev-vdW-DF2": ["thins or decomposes", "thins or decomposes", "thins or decomposes"], "optB88-vdW": ["stays", "thins or decomposes", "thins or decomposes"], "HSE06-D3(BJ)": ["stays", "thins or decomposes", "thins or decomposes"], "ωB97M-V": ["stays", "stays", "thins or decomposes"]}}, "log10_of_the_precursor's_uptake_on_W(110)_over_that_on_HfO₂": {"without the inhibitor": {"r²SCAN+rVV10": [0.0, 0.0, 0.0], "rev-vdW-DF2": [0.0, 0.0, 0.2], "optB88-vdW": [0.0, 0.0, 0.0], "spread": [0.0, 0.0, 0.2]}}, "at_250_C": {"the inhibitor": "By r²SCAN+rVV10, on W(110) the inhibitor stays unless it decomposes, and on HfO₂ it thins or decomposes. On W(110) the layer's form comes from scission of its N–N bond, but a lone molecule mostly reacts by scission of one of its C–H bonds, from which no way to that form was calculated. On W(110) one more molecule would still lower the free energy, by about 1.8 eV, so a real layer is probably denser, and may block better. On W(110) no rate is given for the layer's loss by heat or H₂O. On HfO₂ heat removes a better-held molecule of the layer in about 10^-1 s (C₂H₂N₃* + H* → triazole, +2.0 eV), which may only thin it, as it's crowded. What that leaves can differ from the calculated gap. By ωB97M-V, on HfO₂ it stays.", "without the inhibitor": "By r²SCAN+rVV10, on W(110) the precursor binds by 4.0 eV and stays, and is assumed to be taken up at every collision, which is an upper limit, as any barrier on its way in is left out. On HfO₂ the precursor is taken up by reacting (O–H* + Hf(NMe₂)₄ → O–Hf(NMe₂)₃* + HNMe₂), at about 10^4 s⁻¹. Its calculated uptake is within tenfold on the two by all 3 methods. It's over 1 s⁻¹ on both by all 3 methods."}}, "run_times": {"about": "Measured hours of all the calculations that this pair draws on, most of which other records share. A card is a GPU.", "programs": ["dft", "dft", "PET-MAD-S 1.6.0", "simple-dftd3 1.7"], "r²SCAN+rVV10": {"core_hours": 1280.55}, "rev-vdW-DF2": {"core_hours": 111.38}, "optB88-vdW": {"core_hours": 94.73}, "HSE06-D3(BJ)": {"core_hours": 192.23, "card_hours": 0.08}, "ωB97M-V": {"core_hours": 541.26, "card_hours": 0.17}, "searches, and other runs": {"core_hours": 454.77, "card_hours": 0.35}}}